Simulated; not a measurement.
{"formula": "Hf3Pt4Si4", "space_group": "Immm", "property": "electric field gradients and quadrupole couplings", "method": {"name": "r²SCAN", "program": "dft", "known_error": "These runs use's own PAW data, which differ from the ground state's."}, "notes": ["The gradients are for atoms at rest. Vzz is the tensor's principal value of largest size. A coupling is the size of eQVzz/h, for the isotope's tabulated quadrupole moment Q (Stone, IAEA, INDC(NDS)-0833, 2021). A site's number counts its element's sites in the structure's order.", "Spin–orbit coupling is left out, which can move the gradients at and beside Hf and Pt. In our tests it moved some heavy elements' by next to nothing, and Bi's in Bi₂Se₃ by over half.", "We haven't compared a gradient at Pt with measurement, so the known error doesn't cover it."], "caution": "Some of these results are doubtful; see the notes after them.", "structure": {"cell": {"a": 4.002, "b": 6.771, "c": 12.988}, "sites": [["Hf", "2a", 0, 0, 0], ["Hf", "4j", 0.5, 0, 0.3804], ["Pt", "8l", 0, 0.2932, 0.3278], ["Si", "4h", 0, 0.1849, 0.5], ["Si", "4i", 0, 0, 0.2134]], "relaxed_in": "r²SCAN", "starting_structure": "a calculated one from the Alexandria database"}, "values": {"sites": {"Hf1": {"Vzz_1e21_V_per_m2": -11.6, "asymmetry": 0.37, "isotope": "177Hf", "quadrupole_coupling_size_MHz": 948, "highest_NQR_line_MHz": 200}, "Hf2": {"Vzz_1e21_V_per_m2": -7.69, "asymmetry": 0.59, "isotope": "177Hf", "quadrupole_coupling_size_MHz": 627, "highest_NQR_line_MHz": 129}, "Pt": {"Vzz_1e21_V_per_m2": -9.71, "asymmetry": 0.35, "Vzz_axis": "at 33° to its shortest bond (to Si)"}, "Si1": {"Vzz_1e21_V_per_m2": 2.95, "asymmetry": 0.89}, "Si2": {"Vzz_1e21_V_per_m2": 1.12, "asymmetry": 0.91}}}, "ground_state": {"method": "r²SCAN", "program": "dft", "energy_above_hull_meV_per_atom": 71, "magnetic_order": "none"}, "notes_on_the_results": {"notes": ["By Löwdin's projections in the DFT code, Pt's d orbitals hold 8.95 electrons, and dxy + dx²−y² − (dxz + dyz)/2 − dz² is +0.05, with z along the axis of Vzz. These counts move charge from anions to cations, so they compare only between sites with like neighbours, and to about 0.03 electron. A positive imbalance makes Vzz more positive, but uneven p orbitals, which aren't counted, often outweigh it.", "The gradient at Pt is what is left of large parts that cancel.", "At Hf1, Hf2, Si1 and Si2, a coarser mesh of k-points may change the gradient by up to a quarter, or by 0.04 × 10²¹ V/m² where it is small.", "Where the asymmetry is near 1, Vzz's sign and axis say little."]}, "run_times": {"this_property": ["r²SCAN single point with electric field gradients (11 atoms, 1,080 k-points): 2.0 min on 4 vCPUs (Intel Xeon).", "r²SCAN single point with electric field gradients on a coarser k-mesh as a check (11 atoms, 480 k-points): 38 s on 4 vCPUs (Intel Xeon).", "r²SCAN single point (11 atoms, 480 k-points): 31 s on 4 vCPUs (AMD EPYC).", "Together these used 13 vCPU-minutes."]}}